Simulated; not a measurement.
{"subject": "SnO₂ with Hf on 3.12% of the Sn sites (8.6×10²⁰ cm⁻³)", "series": ["Dopants on 3.12% of the Sn sites of SnO₂ (8.6×10²⁰ cm⁻³)", "Hf on Sn in SnO₂"], "host": {"name": "SnO₂", "space_group": "P4_2/mnm", "conventional_vectors_ang": {"a": [4.759, 0.0, 0.0], "b": [0.0, 4.759, 0.0], "c": [0.0, 0.0, 3.201]}, "about": "Its lattice was relaxed beforehand in our DFT code, with r²SCAN.", "conduction_edge_at": "Γ", "valence_edge_at": "Γ"}, "cell": {"about": "One neutral dopant in a periodic cell with the undoped lattice, so the dopants form an ordered array, all of them substitutional, with no pairs, clusters or compensating defects. It doesn't show whether so much can be dissolved, or how much of it would be active in a real sample. In particular, one neutral dopant can't form a negative DX centre by taking another's electron.", "formula": "Sn31O64Hf", "nearest_dopants_apart_ang": 11.5, "vectors_ang": [[9.519, 0.0, 6.402], [0.0, 9.519, 6.402], [-9.519, 0.0, 6.402]]}, "structure": {"method": "r²SCAN in VASP 6.6.1 (our patched build), on a k-mesh of 3×3×3, through Γ, with our own optimiser. PBEsol first relaxed 6 starts with no symmetry in a cell of 72 atoms: the dopant on its site, with its neighbours moved out or in, with a bond broken in either of two ways, and shaken. r²SCAN then relaxed the lowest few there, each with the symmetry that it nearly had, and the best once more with no symmetry and a bond stretched. The lowest, and up to three others that might be lower at this concentration, were then relaxed in this cell. A form with less symmetry is taken only if it's lower by about 0.03 eV. In r²SCAN, a dopant whose valence differs from the replaced atom's began with a moment, and unless one is given lost it, or was lower without it. A hybrid's own relaxation, which wasn't run, might trap a carrier that this leaves free.", "site": "Sn site, beside 6 O", "point_group": "mmm", "keeps_the_site's_symmetry": true, "dopant's_move_ang": 0.0, "bonds_ang": ["O 2.068", "O 2.068", "O 2.072", "O 2.072", "O 2.072", "O 2.072"], "the_replaced_atom's_bonds_ang": ["O 2.058", "O 2.058", "O 2.067", "O 2.067", "O 2.067", "O 2.067"], "atoms_near_the_dopant_ang": ["Hf 0.000 0.000 0.000", "O 1.462 1.462 0.000", "O -1.462 -1.462 0.000", "O 0.928 -0.927 -1.604", "O 0.928 -0.927 1.604", "O -0.927 0.928 -1.604", "O -0.927 0.928 1.604", "Sn 0.000 0.000 3.206", "Sn 0.000 0.000 -3.206", "O 1.455 -3.302 0.000", "O -3.302 1.455 0.000", "O 3.302 -1.455 0.000", "O -1.455 3.302 0.000", "Sn 2.380 -2.380 -1.605", "Sn 2.380 -2.380 1.605", "Sn -2.380 2.380 -1.605", "Sn -2.380 2.380 1.605", "Sn 2.386 2.386 1.597", "Sn -2.386 -2.386 1.597", "Sn 2.386 2.386 -1.597", "Sn -2.386 -2.386 -1.597", "O 1.455 1.455 3.196", "O -1.455 -1.455 3.196", "O 1.455 1.455 -3.196", "O -1.455 -1.455 -3.196"]}, "lattice_strain": {"method": "r²SCAN in VASP 6.6.1 (our patched build): the doped cell's stress, less the undoped cell's and corrected for the plane waves' cutoff and the forces left on its atoms, over the host's stiffness. This is the strain that would free the cell, to first order, averaged over the dopant's orientations. It includes the free carriers' own effect. The bands below are at the undoped lattice, and the gap's further change is the undoped host's under this strain, in r²SCAN.", "known_error": "Against measured lattices, for 17 dopants in Si, Ge, diamond, GaAs, GaSb and two oxides, the median error in the strain over the dopants' density was 0.25 Å³, or 9%, with every sign right, which passed our check. In those oxides, Nb's in SrTiO₃ was 1% too large, and Sn's in In₂O₃ 37% too small. It has no layered host.", "mean_linear_strain_percent": 0.03, "by_axis_percent": {"across c": 0.04, "along c": 0.009}, "linear_strain_over_the_dopants'_density_ang3": 0.34, "gap's_further_change_eV": -0.01}, "bands": {"method": "Each method is a self-consistent run in VASP 6.6.1 (our patched build) on the structure above, with a Gaussian smearing of 0.08 eV and no spin–orbit coupling. Our own script unfolds its orbitals by projecting them on the host's Bloch states. A doped cell's band edge is where most of the weight of the host's edge state has gone, so the dopant's own states may lie in the gap beyond it. Where the dopant splits degenerate states, an edge or valley is the mean of those that fold onto one k-point of the cell. Changes are from the same cell with no dopant, and an edge's own shift is against the mean potential at the cores of the host's atoms beyond the dopant's neighbours. A share on an atom is that of the weight within all the atoms' spheres. Carriers count as free where over half of their orbital (or 35%, if that gives a whole number of them) lies on the host's few states nearest the edge, or nearly all on its nearest dozen, and the edge itself holds some. Two filled orbitals that share one such state evenly count as one. The plane waves reach 430 eV, with the PAW files Hf_pv, O_GW and Sn_d. The array folds host states near the conduction edge onto each other, and the dopant's self-consistent potential mixes them. The scattering potential is the root-mean-square matrix element between those that first become nearly level, about 1.28 eV from the edge and 0.66 Å⁻¹ apart, times the cell's volume. Where a second band is nearly level at the same wavevector, the mean includes the element with it too, which may be zero by symmetry. In the Born approximation the rate of scattering between them goes as its square. It isn't a mobility, and says nothing of scattering between other states. It's left out where the dopant mixes them strongly with further levels. Levels are from the doped cell's valence edge, and their ranges are over the k-points that were run. The dopant's own are the states with over a quarter of their weight on it, within the energies that were looked at.", "known_error": "For 11 isovalent dopants in tetrahedral hosts and In₂O₃, HSE06's change of gap, with the lattice free, always had the measured sign, and a median error of 0.02 eV, or 18% (15 to 34% in the meta-GGAs). It missed our check on the differences between one host's dopants. In our tests on F in ZnO and Al in Si, a cutoff of 620 eV with finer grids moved the meta-GGAs' change of gap, Fermi level and mass by at most 1%. For Al in 54 atoms of Si, a finer k-mesh moved HSE06's by 3%, 1% and under 1%. The array's shape matters. For 147 dopants in two shapes of cell, scaled to one concentration, r²SCAN's change of gap differed by a median of 0.012 eV (28% of it), and for one in ten by over 0.04 eV, or more than its own size.", "HSE06, a screened hybrid": {"k_mesh": "2×2×2, shifted off Γ", "spin": "It was run without spin.", "outcome": "It gives no free carriers.", "undoped_gap_eV": 2.827, "gap_change_eV": 0.115, "conduction_edge": {"shift_eV": 0.12, "weight_kept_percent": 97, "on_the_dopant_percent": 0.6}, "valence_edge": {"shift_eV": 0.005, "weight_kept_percent": 100, "on_the_dopant_percent": 0.0}, "gap_between_the_cell's_filled_and_empty_bands_at_the_k_points_run_eV": 2.942, "conduction_band_at_the_level_that_one_electron_for_each_dopant_would_reach": {"slope_over_the_undoped_band's": 0.98, "with_only_the_seven_nearest_put_down_to_the_array": 0.98, "with_the_array's_own_slowing": 0.96, "weight_kept_percent": 97, "on_the_dopant_percent": 0.4, "on_the_replaced_atom_when_undoped_percent": 1.8}, "scattering_potential_for_electrons_eV_ang3": 66.0, "dopant's_own_levels": [{"shell": "d", "lies": "in the conduction band", "mean_eV": 6.19, "range_eV": [6.11, 6.28], "filled_percent": 0, "on_the_dopant_percent": 37}], "energies_looked_at_eV": [-1.2, 6.4]}, "r²SCAN, a meta-GGA": {"k_mesh": "3×3×3, through Γ", "spin": "It was run without spin.", "outcome": "It gives no free carriers.", "undoped_gap_eV": 1.787, "gap_change_eV": 0.117, "conduction_edge": {"shift_eV": 0.117, "weight_kept_percent": 97, "on_the_dopant_percent": 0.6}, "valence_edge": {"shift_eV": 0.0, "weight_kept_percent": 100, "on_the_dopant_percent": 0.0}, "gap_between_the_cell's_filled_and_empty_bands_at_the_k_points_run_eV": 1.904, "conduction_band_at_the_level_that_one_electron_for_each_dopant_would_reach": {"slope_over_the_undoped_band's": 0.98, "with_only_the_seven_nearest_put_down_to_the_array": 0.98, "with_the_array's_own_slowing": 0.96, "weight_kept_percent": 97, "on_the_dopant_percent": 0.4, "on_the_replaced_atom_when_undoped_percent": 1.7}, "scattering_potential_for_electrons_eV_ang3": 62.0}, "TASK, a meta-GGA made for band gaps": {"k_mesh": "3×3×3, through Γ", "spin": "It was run without spin.", "outcome": "It gives no free carriers.", "undoped_gap_eV": 2.652, "gap_change_eV": 0.119, "conduction_edge": {"shift_eV": 0.118, "weight_kept_percent": 97, "on_the_dopant_percent": 0.6}, "valence_edge": {"shift_eV": -0.001, "weight_kept_percent": 100, "on_the_dopant_percent": 0.0}, "gap_between_the_cell's_filled_and_empty_bands_at_the_k_points_run_eV": 2.771, "conduction_band_at_the_level_that_one_electron_for_each_dopant_would_reach": {"slope_over_the_undoped_band's": 0.98, "with_only_the_seven_nearest_put_down_to_the_array": 0.98, "with_the_array's_own_slowing": 0.96, "weight_kept_percent": 97, "on_the_dopant_percent": 0.4, "on_the_replaced_atom_when_undoped_percent": 1.7}, "scattering_potential_for_electrons_eV_ang3": 69.0}, "LAK, a meta-GGA made for gaps and bonding": {"k_mesh": "3×3×3, through Γ", "spin": "It was run without spin.", "outcome": "It gives no free carriers.", "undoped_gap_eV": 2.192, "gap_change_eV": 0.111, "conduction_edge": {"shift_eV": 0.111, "weight_kept_percent": 97, "on_the_dopant_percent": 0.6}, "valence_edge": {"shift_eV": 0.001, "weight_kept_percent": 100, "on_the_dopant_percent": 0.0}, "gap_between_the_cell's_filled_and_empty_bands_at_the_k_points_run_eV": 2.303, "conduction_band_at_the_level_that_one_electron_for_each_dopant_would_reach": {"slope_over_the_undoped_band's": 0.98, "with_only_the_seven_nearest_put_down_to_the_array": 0.98, "with_the_array's_own_slowing": 0.96, "weight_kept_percent": 97, "on_the_dopant_percent": 0.4, "on_the_replaced_atom_when_undoped_percent": 1.8}, "scattering_potential_for_electrons_eV_ang3": 61.0, "dopant's_own_levels": [{"shell": "d", "lies": "in the conduction band", "mean_eV": 5.19, "range_eV": [5.01, 5.49], "filled_percent": 0, "on_the_dopant_percent": 37}], "energies_looked_at_eV": [-1.2, 5.8]}, "agreement": "The methods agree on the number of free carriers. At the undoped lattice the gap widens in HSE06, r²SCAN, TASK and LAK."}, "run_times": ["PBEsol relaxation of a doped cell in VASP, 6 runs (72 atoms): 264 to 1,118 s each on 8 vCPUs (AMD EPYC, Intel Xeon).", "r²SCAN relaxation of a doped cell in VASP, 4 runs (72 to 96 atoms): 933 to 2,351 s each on 32 vCPUs (AMD EPYC).", "r²SCAN bands of the doped cell in VASP (96 atoms): 855 s on 32 vCPUs (AMD EPYC).", "r²SCAN bands of the undoped cell in VASP (96 atoms): 685 s on 32 vCPUs (AMD EPYC).", "TASK bands of the doped cell in VASP (96 atoms): 969 s on 32 vCPUs (AMD EPYC).", "TASK bands of the undoped cell in VASP (96 atoms): 937 s on 32 vCPUs (AMD EPYC).", "LAK bands of the doped cell in VASP (96 atoms): 1,274 s on 32 vCPUs (AMD EPYC).", "LAK bands of the undoped cell in VASP (96 atoms): 694 s on 32 vCPUs (AMD EPYC).", "HSE06 bands of the doped cell in VASP (96 atoms): 20,483 s on 32 vCPUs (AMD EPYC).", "HSE06 bands of the undoped cell in VASP (96 atoms): 11,004 s on 32 vCPUs (AMD EPYC).", "r²SCAN stress of the doped cell in VASP (96 atoms): 1,058 s on 32 vCPUs (AMD EPYC).", "r²SCAN stress of the undoped cell in VASP (96 atoms): 1,261 s on 32 vCPUs (AMD EPYC)."]}